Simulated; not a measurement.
{"formula": "NbRu", "space_group": "P4/mmm", "property": "surface energy and work function", "of": {"face": "(1 0 0)", "terminations": ["Nb, with Ru at 1.61 Å beneath it as cut", "Ru, with Nb at 1.61 Å beneath it as cut"]}, "method": {"name": "r²SCAN on a slab", "program": "dft", "known_error": "In our r²SCAN tests on four faces of Fe and Ni, work functions were 0.25 to 1.0 eV too low, and Fe's mean surface energy matched measurement; other magnets' are untested."}, "notes": ["The slab was started in the crystal's magnetic order, and no other was tried at the face.", "The surface stress is rough: in our test on one face of a metal, it went from 0.8 to 1.9 N/m with the mesh and the thickness.", "The moments are sizes, for each element's outermost atoms, however deep those lie. Each is within a sphere whose radius is about 0.4 of its atom's shortest bond, so a change in that bond at the face changes the value by that alone.", "The cut breaks 40.7 Nb–Ru (2.74 Å), 10.2 Nb–Nb (3.22 Å) and 10.2 Ru–Ru (3.22 Å) bonds per nm², for the two new faces together.", "The slab's two sides differ, so its energy and stress are their means, and any pair of numbers is in the order of the terminations.", "The slab is bare and stoichiometric. A learned potential (PET-OMat) chose its cut and starting positions, from which r²SCAN relaxed it, with its middle held. A reconstruction may have been missed, and no other thickness was tried."], "caution": "Some of these results are doubtful; see the notes after them.", "structure": {"cell": {"a": 3.22, "c": 3.05}, "sites": [["Nb", "1a", 0, 0, 0], ["Ru", "1d", 0.5, 0.5, 0.5]], "relaxed_in": "r²SCAN", "starting_structure": "a calculated one from the Materials Project", "slab": {"atoms": 32, "thickness_A": 12.9, "surface_cell": {"a": 3.22, "b": 12.2, "gamma": 90.0}}}, "values": {"mean_surface_energy_J_per_m2": 2.52, "work_function_eV": [4.01, 4.07], "mean_tensile_surface_stress_averaged_over_directions_N_per_m": 1.2, "outer_atoms_move_out_from_slab_middle_A": [{"Nb": -0.08}, {"Ru": -0.32}], "moment_within_spheres_of_topmost_atoms_μB": [{"Ru": 0.3}, {"Ru": 0.02}], "their_moment_within_spheres_in_the_crystal_μB": [{"Ru": 0.37}, {"Ru": 0.37}]}, "ground_state": {"method": "r²SCAN", "program": "dft", "energy_above_hull_meV_per_atom": 94, "magnetic_order": "ferromagnetic"}, "notes_on_the_results": {"notes": ["Another cut of this face, which the learned potential puts about as low or lower, wasn't calculated to the end or failed a check.", "The remaining notes are on the crystal's structure and ground state.", "The crystal's relaxation began in space group Pm-3m with 2 atoms in the primitive cell, and didn't keep that symmetry.", "The crystal lies 94 meV per atom above another structure of this formula, one built by analogy with a form of Nb₅VRu₆, in space group Immm.", "DFT often gives a metal weak moments that the real one lacks, so this one's may not be real.", "The ground state leaves out spin–orbit coupling, which is strong on Ru, and can change or remove the moments, and with them the order and any gap."]}, "run_times": {"this_property": ["The learned potential PET-OMat, first guess at the structure, which DFT may not use (8 atoms): 8 s on 4 vCPUs (AMD EPYC).", "The learned potential PET-OMat, screening and relaxations of candidate slabs, 3 runs (at most 96 atoms): from 27 s (1 face) to 2.0 min (12 faces) on 16 vCPUs (AMD EPYC), summing to 3.3 min.", "r²SCAN relaxation in a fixed cell, 7 runs (spin-polarised, cell with vacuum): from 14 s (8 atoms, 144 k-points, 4 steps) to 2.9 min (32 atoms, 36 k-points, 5 steps) on 16 vCPUs (AMD EPYC), summing to 10 min.", "r²SCAN single point, 8 runs: from 11 s (8 atoms, 1,734 k-points, spin-polarised) to 1.9 min (32 atoms, 85 k-points, spin-polarised, cell with vacuum) on 16 vCPUs (AMD EPYC), summing to 4.6 min.", "r²SCAN single point, 2 runs (8 atoms): 32 s (289 k-points, spin-polarised, cell with vacuum) and 70 s (1,740 k-points) on 4 vCPUs (AMD EPYC).", "Together these used 4.9 vCPU-hours.", "These runs were for 5 cuts of its faces together."]}}